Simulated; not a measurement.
{"formula": "Ca2Sb2O7", "space_group": "Imma", "property": "point defect", "of": {"defect": "Li on Ca's site", "site": ["Ca", "4a", 0, 0, 0]}, "method": {"name": "r²SCAN supercell at one k-point, searched from several starting structures in PBEsol, corrected for its size, and set against HSE06's band edges", "program": "VASP 6.6.1, with our DFT code for the band edges and the permittivity, and pydefect 0.10.1 for the correction", "known_error": "Twenty-four acceptors' levels were 0.26 eV from measured ones on average, and mostly too deep, and localised holes were up to 0.8 eV too deep; formation energies were 0.5 eV off for Schottky and Frenkel pairs, nearly all in halides, and a like calculation of neutral oxygen vacancies was 0.8 eV off."}, "notes": ["Charges from +1 to −1 were calculated, in a supercell of 88 atoms whose images lie 10.5 Å apart. There, at one mean-value k-point, away from Γ, VASP relaxed twelve defect structures with PBEsol, and then, with r²SCAN, the best at each charge that the defect held. A relaxation stops, often at its first step in the second functional, once it is predicted to gain under 4 meV more in the first or 8 meV in the second, and that gain is counted. One that runs out of steps may have up to 50 meV left. The size correction (after Kumagai and Oba) uses a static permittivity of 12 to 21 by axis. Of two sites it is on the one that is lowest at a charge of −1, by 0.32 eV in PBEsol. Its other charges were started only there, and on another site its levels may differ.", "The remaining notes are on the crystal's structure and ground state.", "The gap in r²SCAN is typically 20 to 30% too narrow, by our tests."], "caution": "Some of these results are doubtful; see the notes after them.", "structure": {"cell": {"a": 7.314, "b": 10.228, "c": 7.479}, "sites": [["Ca", "4a", 0, 0, 0], ["Ca", "4c", 0.25, 0.25, 0.25], ["Sb", "4b", 0, 0, 0.5], ["Sb", "4d", 0.25, 0.25, 0.75], ["O", "4e", 0, 0.25, 0.8472], ["O", "8h", 0, 0.0938, 0.2713], ["O", "16j", 0.2086, 0.1182, 0.5634]], "relaxed_in": "r²SCAN", "starting_structure": "a calculated one from the Materials Project"}, "values": {"host_band_gap_eV": 3.78, "stable_charges": [0, -1], "further_charges_may_be_stable": true, "transition_levels": [{"charges": "0/-1", "above_valence_band_eV": 1.23, "below_conduction_band_eV": 2.56, "kind": "hole localised at the defect"}], "formation_energy_with_fermi_level_at_valence_band_top_eV": {"+1": 2.04, "0": 1.85, "-1": 3.07}, "formation_energy_with_fermi_level_in_mid_gap_eV": 1.18, "growth_for_these_energies": {"favours_the_defect": "most", "chemical_potentials_from_elements_at_0_K_eV": {"Li": -3.06, "Ca": -6.22}, "in_equilibrium_with": ["O₂ gas at 1000 K and 1 bar", "solid LiSbO₃ from the Materials Project"]}, "unpaired_electrons": {"0": 1, "-1": 0}, "capture_of_a_carrier": {"charge_before": 0, "captures": "electron", "zero_phonon_line_eV": 2.56, "relaxation_energy_eV": 1.32, "mean_phonon_energy_meV": 54, "huang_rhys_factor": 24.4, "classical_barrier_to_nonradiative_capture_eV": 0.29, "emission_peak_if_radiative_eV": 1.24, "emission_width_at_300_K_eV": 0.71}}, "ground_state": {"method": "r²SCAN", "program": "our DFT code", "energy_above_hull_meV_per_atom": 0, "magnetic_order": "none"}, "notes_on_the_results": {"notes": ["Aligned by the mean electrostatic potential, HSE06's valence-band top lies 0.84 eV below r²SCAN's, and its conduction-band bottom 0.29 eV above r²SCAN's, whose gap is 2.65 eV with the supercell's settings. These values leave out spin–orbit coupling, which hardly changes the ground state's gap. Unless it is said below, a deep level stays put while those edges move, so its depth changes by that edge's shift.", "At the level (0/−1) the hole is localised on a single O (one with 2 Ca, 1 Li and 1 Sb neighbours). Its energy is taken from the orbital that it empties, in the distorted cell with that orbital filled, since r²SCAN would spread it out, and moves with the valence-band top from r²SCAN to HSE06. It isn't known whether the defect can turn positive, since no starting structure put a second hole into the first one's distortion.", "At a charge of −1, it has 4 O at 2.13 to 2.21 Å, where Ca had 6 O at 2.24 to 2.50 Å (of which 2 O are now 2.87 to 2.92 Å away), and lies 0.4 Å off the site. At a charge of 0 the defect has the localised hole. 85% of its orbital is on one O. The O's bond to Sb, of 1.95 Å, lengthens by 0.10 Å, its bond to Li, of 2.13 Å, lengthens by 0.13 Å, and its 2 bonds to Ca, of 2.42 Å, lengthen by 0.26 Å. The O moves 0.18 Å relative to those neighbours.", "At a charge of +1 it or the atoms near it can rearrange, but the best such structure that was found misses being stable by 0.20 eV where it comes nearest: it has 6 O at 1.92 to 2.67 Å, where Ca had 6 O at 2.24 to 2.50 Å, and lies 0.3 Å off the site, and one O atom has moved 1.0 Å off its site, and two O have formed a bond of 1.53 Å.", "At a charge of 0 the defect can capture an electron from the conduction-band bottom, which frees 2.56 eV. The atoms then move, by 2.8 amu^½ Å in mass-weighted distance, and give 1.32 eV to phonons, so the emission peaks at 1.24 eV. Of that relaxation, 0.38 eV is the correction for the cell's size, mostly for the ions' polarisation beyond it. The motion and its forces are only those within the cell. By the forces that set off that motion, the phonons' mean energy is 54 meV, and so the Huang–Rhys factor is 24. That makes the band 0.63 eV wide at half its height in the cold, and 0.71 eV at 300 K. The two states' parabolas cross 0.29 eV up, which is the classical barrier to capture without light. Any error in HSE06's gap passes into these energies. Stiff modes rule the phonons' mean energy, so the Huang–Rhys factor is a lower bound. In our tests in GaN, this method's emission peaks were 0.15 to 0.9 eV too low.", "By this method a hole also traps itself in the perfect crystal, by 0.66 eV, so no more than the rest of its depth binds it to the defect.", "O₂ is taken as no richer than at 1000 K and 1 bar, and all else is at 0 K. With the Fermi level less than 0.71 eV below the conduction-band bottom its energy is below zero, so it would form until it had pushed the Fermi level back.", "Only the nearest neighbours are listed, so longer bonds may be left out. HSE06 often makes so wide a gap too narrow, by a few tenths of an eV or, in the widest, by over 2 eV, so levels may lie further from one edge or both than is given, and one just inside the true gap may be missed. The edges' error also passes into the formation energies of charged states, and of those with a shallow or localised carrier.", "The remaining notes are on the crystal's structure and ground state.", "Only estimates put some other structures of this formula higher, so one may still be lower. They rest partly on a stored DFT result in our DFT code's r²SCAN+rVV10, shifted by a fit to the scale of our DFT code's r²SCAN, and partly on structures that a learned potential relaxed, and DFT didn't."]}, "run_times": {"this_property": ["Our DFT code, r²SCAN single point (22 atoms, 45 k-points): 6 s on 4 vCPUs (Intel Xeon 6975P-C).", "Our DFT code, HSE06 single point with band energies (22 atoms, 45 k-points, bands at 2 k-points): 1.9 min on 16 vCPUs (AMD EPYC).", "Our DFT code, r²SCAN single point with band energies (22 atoms, 4×4×4 k-mesh, bands at 4 k-points): 14 s on 4 vCPUs (Intel Xeon 6975P-C).", "Our DFT code, r²SCAN DFPT Γ-point phonons, permittivity and Born charges with their ground state (22 atoms, 45 k-points, further k-points of its own for the field's response): 55 s on 16 vCPUs (AMD EPYC).", "pydefect, finite-size charge corrections, 22 runs: 2 to 5 s each on 4 vCPUs (AMD EPYC), summing to 61 s.", "Its runs, timed or not, include those on the perfect crystal, and any on an element, but not those behind its hull of competing phases."]}}